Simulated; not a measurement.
{"formula": "MgCr2V2S8", "space_group": "Imm2", "property": "orbital make-up of the electronic states", "method": {"name": "r²SCAN, with Löwdin's projections of the states", "program": "our DFT code", "known_error": "In our tests on 61 crystals, our DFT code and VASP agreed within 0.05 eV on a centre and 1 point on a share nine times in ten, but another choice of orbitals often changes a share by 10 to 60% of itself, and typically moves a centre by 0.1 eV, or by 0.3 for an early metal's d and 0.7 for a metal's p."}, "notes": ["Our DFT code projects the states on free atoms' orbitals, made orthogonal by Löwdin's method, and our own script averages over energy, so counts and shares are approximate.", "A shell's centre is the mean energy of the middle 80% of its filled states, over all its element's atoms, and its marks are the means around their 10% and 90% points. Its count includes its share of the bonds, so a formally empty shell has one too.", "Energies are from the valence-band top, and states are counted down to −17 eV. A shell may have gaps between its marks, so its centre is a mean and needn't be a level. Weight in a distant band can pull a mark far out, and the centre too.", "The shares of the highest filled and the lowest empty state are means over any states that are degenerate with them. Those within 0.3 eV can differ, since a flatter band nearby can outweigh that state.", "The rest of the states lies in shells that aren't named, such as most elements' outer s, or in no orbital, as between the atoms. Most metals' empty p shells aren't projected on, so their neighbours' counts and shares take in part of that weight.", "The remaining notes are on the crystal's structure and ground state.", "r²SCAN can choose the wrong magnetic order, or give one to a crystal that really has none."], "caution": "The crystal's structure or ground state is in some doubt; see the notes after the results.", "values": {"filled_shells": {"Cr 3d": {"electrons_per_atom": 4.7, "centre_eV": -2.38, "lower_mark_eV": -5.6, "upper_mark_eV": -0.9}, "V 3d": {"electrons_per_atom": 3.6, "centre_eV": -2.58, "lower_mark_eV": -6.2, "upper_mark_eV": -0.4}, "S 3p": {"electrons_per_atom": 4.7, "centre_eV": -3.1, "lower_mark_eV": -4.9, "upper_mark_eV": -1.2}}, "shares_within_0.3_eV_of_the_valence_band_top_percent": {"V 3d": 66, "S 3p": 20, "Cr 3d": 11, "the rest": 2}, "shares_within_0.3_eV_of_the_conduction_band_bottom_percent": {"V 3d": 66, "S 3p": 23, "Cr 3d": 7, "the rest": 4}, "shares_of_the_highest_filled_state_percent": {"V 3d": 62, "S 3p": 25, "Cr 3d": 9, "the rest": 3}, "shares_of_the_lowest_empty_state_percent": {"V 3d": 67, "S 3p": 19, "Cr 3d": 10, "the rest": 4}, "other_spins_edge_below_the_valence_band_top_eV": 0.44, "other_spins_edge_above_the_conduction_band_bottom_eV": 0.38, "top_and_bottom_have_opposite_spins": false}, "structure": {"cell": {"a": 6.93, "b": 7.131, "c": 9.887}, "sites": [["Mg", "2a", 0, 0, 0], ["Cr", "4d", 0, 0.2447, 0.3695], ["V", "4c", 0.217, 0, 0.6018], ["S", "4c", 0.2405, 0, 0.3719], ["S", "4c", 0.2734, 0, 0.853], ["S", "4d", 0, 0.2437, 0.6154], ["S", "4d", 0, 0.2818, 0.1286]], "relaxed_in": "r²SCAN", "starting_structure": "a calculated one from the Materials Project"}, "ground_state": {"method": "r²SCAN", "program": "our DFT code", "energy_above_hull_meV_per_atom": 45, "magnetic_order": "ferromagnetic"}, "notes_on_the_results": {"notes": ["The remaining notes are on the crystal's structure and ground state.", "Calculated moments can open a gap as narrow as this crystal's in one that is really a metal, as r²SCAN's do in TaSe₂, though a real gap may also be wider."]}, "run_times": {"this_property": ["Our DFT code, r²SCAN single point with density of states (13 atoms, 5×5×5 k-mesh, 10×10×10 k-mesh for the density of states, spin-polarised): 81 s on 16 vCPUs (AMD EPYC)."]}}